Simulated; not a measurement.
{"formula": "PbCdSnBr6", "space_group": "P4_2nm", "property": "Mössbauer parameters", "of": {"nucleus": "119Sn"}, "method": {"name": "r²SCAN+rVV10", "program": "dft", "known_error": "In our tests its isomer shifts missed 27 measured ones by 0.12 mm/s on average, and its splittings were typically a quarter off, and too large for tin(II)."}, "notes": ["The parameters are for atoms at rest. Velocities are for the γ ray of 23.87 keV. The splitting has the sign of eQVzz, for the excited level's tabulated quadrupole moment Q of −132 mb (Stone, IAEA, INDC(NDS)-0833, 2021).", "The isomer shift is against CaSnO₃ or SnO₂, from the density at the nucleus by a straight line that is fitted to the measured shifts of 27 sites. How well it ranks similar crystals hasn't been tested.", "Spin–orbit coupling is left out, which can move the gradients at and beside Pb and Sn. In our tests it moved some heavy elements' by next to nothing, and Bi's in Bi₂Se₃ by over half.", "The remaining notes are on the crystal's structure and ground state.", "Without spin–orbit coupling, the gap in r²SCAN+rVV10 of a halide of Tl or Pb is typically about 10% too narrow.", "With spin–orbit coupling a gap in r²SCAN+rVV10 is usually too narrow, so it needn't be nearer the real one than the gap without."], "structure": {"cell": {"a": 6.869, "c": 13.038}, "sites": [["Pb", "2a", 0, 0, 0], ["Cd", "2a", 0, 0, 0.3335], ["Sn", "2a", 0, 0, 0.6677], ["Br", "4c", 0.1907, 0.1907, 0.4921], ["Br", "4c", 0.1956, 0.1956, 0.1786], ["Br", "4c", 0.2136, 0.2136, 0.8315]], "relaxed_in": "r²SCAN+rVV10", "starting_structure": "a calculated one from the Alexandria database"}, "values": {"sites": {"Sn": {"isomer_shift_mm_per_s": 4.22, "quadrupole_splitting_mm_per_s": 0.18, "Vzz_1e21_V_per_m2": -2.14, "asymmetry": 0.16, "Vzz_axis": "along c"}}}, "ground_state": {"method": "r²SCAN+rVV10", "program": "dft", "energy_above_hull_meV_per_atom": 66, "magnetic_order": "none"}, "notes_on_the_results": {"notes": ["By Löwdin's projections, Sn's valence shell holds 1.96 s and 1.42 p electrons, of which the p orbital along the axis of Vzz holds 0.49 electrons, and the two across it 0.47 each on average. These counts move charge from anions to cations, so they compare only between sites with like neighbours, and to about 0.03 electron. In our tests an imbalance of under 0.2 electron followed the gradient poorly. In a few test crystals an s electron was worth about +3.6 mm/s of shift, and a p electron −0.4."]}, "run_times": {"this_property": ["r²SCAN+rVV10 single point with electric field gradients (18 atoms, 64 k-points): 61 s on 4 vCPUs (Intel Xeon).", "r²SCAN+rVV10 single point (18 atoms, 64 k-points): 86 s on 4 vCPUs (Intel Xeon).", "Together these used 9.8 vCPU-minutes."]}}